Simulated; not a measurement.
{"formula": "AlP", "crystal": "AlP", "space_group": "F-43m", "property": "how much a point defect lowers the lattice thermal conductivity", "of": {"defect": "Cu on Al's site", "site": "4a (0, 0, 0)", "charge": -2, "unpaired_electrons": 0, "guest's_distance_from_that_site_in_r²SCAN_Å": 0.0, "masses_amu": {"Cu": 63.5, "Al": 27.0}, "1e20_per_cm3_as_percent_of_the_atoms": 0.2}, "series": ["Defects on Al's site in AlP, at a charge of −2, as scatterers of heat", "Cu on Al's site in AlP, at each charge, as a scatterer of heat", "Cu on Al's site in different crystals, at a charge of −2, as a scatterer of heat"], "method": {"programs": "VASP 6.6.1 for the forces, phono3py 4.13 for three-phonon scattering and the Boltzmann equation, FourPhonon 1.3 for four-phonon scattering, and our own scripts for the sum over the three lowest branches, isotope scattering (by Tamura's formula), relaxations, force constants and T-matrix", "steps": ["The defect's spin and starting structure were taken from a separate search of ours in VASP, among several structures. By that search's energies in r²SCAN, set against HSE06's band edges, this is its stable charge for Fermi levels from 1.64 to 2.28 eV above the valence-band top, in a gap of 2.28 eV.", "It was relaxed in r²SCAN in supercells of 64 and 216 sites, and from r²SCAN's structure in HSE06 and in PBEsol in 64, each at that method's own lattice constants, in a uniform background charge. Since one k-point can distort a defect in the small supercell, r²SCAN relaxed it there with 4 symmetric ones, and the force that one alone then leaves was taken out of the other two methods' relaxations. Its distances and stretching constants are given for the large supercell in r²SCAN, and for the small one in the other two.", "In each of those, force constants were calculated for the guest and its first neighbours, and for any far-moved or spin-bearing atoms and their neighbours, by moves of ±0.02 Å, with symmetry used for equivalent atoms. In r²SCAN's small supercell that was done for the nearest 17 atoms, out to about the second neighbours, and every method takes the outer ones' part from there. HSE06 and PBEsol take the change from the small supercell to the large one from r²SCAN. Further out, to about 11 Å, the change in the force constants comes from the defect's strain and the pure crystal's third-order constants.", "Each phonon's rate of scattering is the T-matrix's, which holds to all orders for one defect in an endless crystal (after Mingo and others, 2010). It's averaged over the defect's orientations, multiplied by the concentration, and added to the phonon's other rates. A rate that is given for a frequency is a weighted mean over the phonons within about 12% of it, each scaled to it as the fourth power (or within about 20% and as the square, for the pure crystal's). So near a sharp resonance it can be far from the rate at that very frequency. Mass and bonds interfere, so their separate parts don't add up to the whole. A resonance here is a frequency at which one scattering channel's phase shift rises through an odd multiple of π/2, where that channel scatters as strongly as it can. It may be sharp or very broad, and is counted only if the shift goes on by at least 0.1π before it falls back. The shifts are found with the crystal's spectrum smoothed over about 0.2% of its highest frequency, so a resonance that needs a sharper feature of that spectrum, such as a flat band's edge, isn't counted. In 200 tests on coarser grids of frequencies and wavevectors, 96% gave the same result within 3%. In the others the lowest resonance moved by up to 60%, or was found on only one grid.", "The pure crystal was relaxed in each method, at 0 K and with no thermal expansion. HSE06's was relaxed in r²SCAN with the hybrid's change in the forces and stress added, as found in a supercell of 64 atoms.", "Its harmonic force constants come from moving each atom by ±0.02 Å, in r²SCAN in a supercell of 216 atoms. HSE06's and PBEsol's are those, plus the method's own difference from r²SCAN in 64 atoms. Each supercell has one k-point, away from Γ, and a cutoff of 420 eV. The dipoles' long-range part has VASP's Born charges in PBEsol, and the electronic permittivity in r²SCAN from our DFT code. It's multiplied by 1.00 in HSE06 and 0.90 in PBEsol, as fitted to their distant force constants.", "Its third- and fourth-order constants were fitted to the forces in small, randomly shaken supercells, in r²SCAN and in PBEsol. HSE06 has no fit of its own. It takes r²SCAN's, with the third order multiplied by 1.00, the ratio of the two methods' cubic forces in one shaken supercell.", "The conductivity is the lattice's alone, with three-phonon, four-phonon and natural isotope scattering, and is a mean over directions unless one is named. Relaxation times were summed over a mesh of 29,791 wavevectors, except in the three lowest branches, which our own script summed over 6,000 distinct ones that crowd towards Γ. There the three- and four-phonon rates are interpolated, with the three-phonon ones near Γ calculated on meshes two and four times as fine. For longer waves than were calculated, both are taken to fall as the square of the frequency. What the full solution of the Boltzmann equation adds to the relaxation times' result was taken from a mesh of 9,261 wavevectors, and the tunnelling between branches was added."], "known_error": "This method missed our pass mark against measurements at 300 K. For 11 impurities that give few free carriers, r²SCAN's added thermal resistivity is typically off by a factor of 1.6, either way, where the mark was 1.5. The worst three are off by 2.5 to 3, and the conductivity itself typically by 22%. Of 21 pairs of their samples that differ clearly, 15 are in the right order. A twelfth impurity gave no result. It's much worse for dopants that give free carriers. For five in Si, 3C-SiC and GaN, the measured added resistivity is typically four times r²SCAN's, and can be far more, probably because the carriers' own scattering is left out. So these values aren't those of a crystal with that many free carriers. The change in the force constants is cut off beyond the nearest atoms, in every method alike. Against r²SCAN's own forces for a frozen sound wave, on ten dopants, that put the bonds' part of the scattering off by about 10% in the middle of the acoustic band, and by a typical factor of 1.5 (2.7 at worst) at the lowest frequencies tested, either way. Against published calculations of 12 defects, r²SCAN's added resistivity is within 40% for nine. For three shallow dopants it's about two to four times smaller than theirs, which we haven't explained."}, "results": {"r²SCAN": {"mean_conductivity_at_300_K_without_free_carriers_W_per_m_K": {"pure": 107, "1e17 per cm³": 107, "1e18 per cm³": 105, "1e19 per cm³": 91.4, "1e20 per cm³": 52.0, "1e21 per cm³": 21.5}, "defects_per_cm3_that_lower_it_by": {"a tenth": 5.9e+18, "half": 9.1e+19}, "with_1e20_defects_per_cm3": {"fall_at_300_K_percent": 52, "added_thermal_resistivity_at_300_K_m_K_per_kW": 9.9, "conductivity_at_300_K_with_part_of_the_scattering_W_per_m_K": {"the change of mass alone": 70.2, "the change of the bonds alone": 78.0}, "other_conductivities_W_per_m_K": {"at 200 K": {"pure": 195, "with_defects": 75.5}, "at 400 K": {"pure": 73.8, "with_defects": 40.9}, "at 600 K": {"pure": 44.3, "with_defects": 29.0}, "with boundaries that limit free paths to 20 nm, at 300 K": {"pure": 14.5, "with_defects": 10.4}, "with boundaries that limit free paths to 100 nm, at 300 K": {"pure": 37.5, "with_defects": 20.1}, "with boundaries that limit free paths to 1000 nm, at 300 K": {"pure": 76.3, "with_defects": 33.8}}, "below_which_half_of_the_heat_is_carried_by_relaxation_times_at_300_K": {"frequency_THz": {"pure": 3.4}, "free_path_nm": {"pure": 190}}, "mean_scattering_rates_of_phonons_at_300_K_per_ns": {"1 THz": {"by_the_defects": 0.11, "by_their_mass_alone": 0.067, "by_their_bonds_alone": 0.025, "in_the_pure_crystal": 2.7}, "1.5 THz": {"by_the_defects": 0.85, "by_their_mass_alone": 0.42, "by_their_bonds_alone": 0.13, "in_the_pure_crystal": 5.5}, "2 THz": {"by_the_defects": 5.5, "by_their_mass_alone": 1.9, "by_their_bonds_alone": 0.48, "in_the_pure_crystal": 6.9}, "3 THz": {"by_the_defects": 200, "by_their_mass_alone": 34, "by_their_bonds_alone": 5.0, "in_the_pure_crystal": 25}, "4 THz": {"by_the_defects": 84, "by_their_mass_alone": 61, "by_their_bonds_alone": 45, "in_the_pure_crystal": 40}, "6 THz": {"by_the_defects": 94, "by_their_mass_alone": 32, "by_their_bonds_alone": 69, "in_the_pure_crystal": 56}}}, "lowest_resonance": {"frequency_THz": 3.0}, "the_guest's_neighbours": [{"to": "4 P", "distance_Å": 2.3, "stretching_constant_eV_per_Å2": 3.6}], "Al's_neighbours_in_the_pure_crystal": [{"to": "4 P", "distance_Å": 2.37, "stretching_constant_eV_per_Å2": 6.3}], "principal_stiffnesses_against_moving_that_atom_alone_eV_per_Å2": {"Cu": [5.6, 5.6, 5.6], "Al in the pure crystal": [11.3, 11.3, 11.3]}}, "HSE06": {"mean_conductivity_at_300_K_without_free_carriers_W_per_m_K": {"pure": 107, "1e17 per cm³": 107, "1e18 per cm³": 104, "1e19 per cm³": 89.5, "1e20 per cm³": 50.9, "1e21 per cm³": 21.0}, "defects_per_cm3_that_lower_it_by": {"a tenth": 5.1e+18, "half": 8.7e+19}, "with_1e20_defects_per_cm3": {"fall_at_300_K_percent": 52, "added_thermal_resistivity_at_300_K_m_K_per_kW": 10, "conductivity_at_300_K_with_part_of_the_scattering_W_per_m_K": {"the change of mass alone": 70.2, "the change of the bonds alone": 75.0}, "other_conductivities_W_per_m_K": {"at 200 K": {"pure": 194, "with_defects": 73.9}, "at 400 K": {"pure": 73.2, "with_defects": 40.0}, "at 600 K": {"pure": 44.3, "with_defects": 28.4}, "with boundaries that limit free paths to 20 nm, at 300 K": {"pure": 14.3, "with_defects": 10.2}, "with boundaries that limit free paths to 100 nm, at 300 K": {"pure": 36.7, "with_defects": 19.7}, "with boundaries that limit free paths to 1000 nm, at 300 K": {"pure": 75.0, "with_defects": 32.8}}, "below_which_half_of_the_heat_is_carried_by_relaxation_times_at_300_K": {"frequency_THz": {"pure": 3.2}, "free_path_nm": {"pure": 220}}, "mean_scattering_rates_of_phonons_at_300_K_per_ns": {"1 THz": {"by_the_defects": 0.13, "by_their_mass_alone": 0.068, "by_their_bonds_alone": 0.037, "in_the_pure_crystal": 2.7}, "1.5 THz": {"by_the_defects": 1.0, "by_their_mass_alone": 0.43, "by_their_bonds_alone": 0.2, "in_the_pure_crystal": 5.5}, "2 THz": {"by_the_defects": 7.2, "by_their_mass_alone": 1.9, "by_their_bonds_alone": 0.71, "in_the_pure_crystal": 6.8}, "3 THz": {"by_the_defects": 190, "by_their_mass_alone": 37, "by_their_bonds_alone": 9.3, "in_the_pure_crystal": 24}, "4 THz": {"by_the_defects": 82, "by_their_mass_alone": 59, "by_their_bonds_alone": 70, "in_the_pure_crystal": 42}, "6 THz": {"by_the_defects": 94, "by_their_mass_alone": 32, "by_their_bonds_alone": 73, "in_the_pure_crystal": 55}}}, "lowest_resonance": {"frequency_THz": 2.8}, "the_guest's_neighbours": [{"to": "4 P", "distance_Å": 2.32, "stretching_constant_eV_per_Å2": 3.5}], "Al's_neighbours_in_the_pure_crystal": [{"to": "4 P", "distance_Å": 2.37, "stretching_constant_eV_per_Å2": 6.5}], "principal_stiffnesses_against_moving_that_atom_alone_eV_per_Å2": {"Cu": [5.4, 5.4, 5.4], "Al in the pure crystal": [11.4, 11.4, 11.4]}}, "PBEsol": {"mean_conductivity_at_300_K_without_free_carriers_W_per_m_K": {"pure": 84.3, "1e17 per cm³": 84.1, "1e18 per cm³": 82.6, "1e19 per cm³": 73.0, "1e20 per cm³": 46.1, "1e21 per cm³": 20.4}, "defects_per_cm3_that_lower_it_by": {"a tenth": 6.7e+18, "half": 1.3e+20}, "with_1e20_defects_per_cm3": {"fall_at_300_K_percent": 45, "added_thermal_resistivity_at_300_K_m_K_per_kW": 9.8, "conductivity_at_300_K_with_part_of_the_scattering_W_per_m_K": {"the change of mass alone": 59.1, "the change of the bonds alone": 68.4}, "other_conductivities_W_per_m_K": {"at 200 K": {"pure": 153, "with_defects": 68.7}, "at 400 K": {"pure": 57.6, "with_defects": 35.4}, "at 600 K": {"pure": 34.6, "with_defects": 24.3}, "with boundaries that limit free paths to 20 nm, at 300 K": {"pure": 12.0, "with_defects": 8.98}, "with boundaries that limit free paths to 100 nm, at 300 K": {"pure": 28.6, "with_defects": 17.3}, "with boundaries that limit free paths to 1000 nm, at 300 K": {"pure": 57.2, "with_defects": 29.4}}, "below_which_half_of_the_heat_is_carried_by_relaxation_times_at_300_K": {"frequency_THz": {"pure": 2.6}, "free_path_nm": {"pure": 310}}, "mean_scattering_rates_of_phonons_at_300_K_per_ns": {"1 THz": {"by_the_defects": 0.15, "by_their_mass_alone": 0.086, "by_their_bonds_alone": 0.035, "in_the_pure_crystal": 3.0}, "1.5 THz": {"by_the_defects": 1.2, "by_their_mass_alone": 0.57, "by_their_bonds_alone": 0.19, "in_the_pure_crystal": 6.0}, "2 THz": {"by_the_defects": 9.5, "by_their_mass_alone": 2.8, "by_their_bonds_alone": 0.75, "in_the_pure_crystal": 7.8}, "3 THz": {"by_the_defects": 120, "by_their_mass_alone": 56, "by_their_bonds_alone": 11, "in_the_pure_crystal": 37}, "4 THz": {"by_the_defects": 68, "by_their_mass_alone": 40, "by_their_bonds_alone": 54, "in_the_pure_crystal": 71}, "6 THz": {"by_the_defects": 63, "by_their_mass_alone": 24, "by_their_bonds_alone": 49, "in_the_pure_crystal": 87}}}, "lowest_resonance": {"frequency_THz": 2.8}, "the_guest's_neighbours": [{"to": "4 P", "distance_Å": 2.28, "stretching_constant_eV_per_Å2": 4.2}], "Al's_neighbours_in_the_pure_crystal": [{"to": "4 P", "distance_Å": 2.37, "stretching_constant_eV_per_Å2": 6.3}], "principal_stiffnesses_against_moving_that_atom_alone_eV_per_Å2": {"Cu": [6.3, 6.3, 6.3], "Al in the pure crystal": [10.8, 10.8, 10.8]}}}, "agreement": "At 300 K, 1e20 of these defects per cm³ lower the mean conductivity by 52% in r²SCAN, 52% in HSE06 and 45% in PBEsol. So the methods agree closely on the added resistivity, whose largest value is 1.05 times the smallest. Beside that of the Al that it replaces, the guest's mean stiffness is 50% lower in r²SCAN, 52% lower in HSE06 and 41% lower in PBEsol. In r²SCAN and HSE06 the changes of mass and of the bonds scatter about equally; in PBEsol the change of mass alone scatters more than that of the bonds. The lowest resonance is at 3.0 THz in r²SCAN, 2.8 THz in HSE06 and 2.8 THz in PBEsol.", "structure": {"host": {"cell_in_Å": {"r²SCAN": {"a": 5.473}, "HSE06": {"a": 5.47}, "PBEsol": {"a": 5.471}}, "sites_in_r²SCAN": [["Al", "4a", 0.0, 0.0, 0.0], ["P", "4c", 0.25, 0.25, 0.25]], "starting_structure": "a measured one from the Crystallography Open Database"}, "the_guest's_place_in_r²SCAN_as_fractions_of_the_cell": [0.0, 0.0, 0.0], "nearby_atoms_in_r²SCAN_in_Å_from_the_guest_with_x_along_a_and_y_in_the_plane_of_a_and_b": [["Cu", 0.0, 0.0, 0.0], ["P", 1.33, 1.33, 1.33], ["P", -1.33, -1.33, 1.33], ["P", -1.33, 1.33, -1.33], ["P", 1.33, -1.33, -1.33], ["Al", 2.7, 2.7, 0.04], ["Al", -2.69, -2.69, 0.04], ["Al", -2.7, 0.05, -2.7], ["Al", -0.04, 2.7, -2.7], ["Al", 2.7, 0.05, 2.7], ["Al", -0.04, -2.69, 2.69], ["Al", 2.7, -2.7, -0.05], ["Al", 0.05, -2.7, -2.7], ["Al", 2.7, -0.04, -2.7], ["Al", -2.7, 2.7, -0.05], ["Al", -2.69, -0.04, 2.69], ["Al", 0.05, 2.7, 2.7]]}, "notes": {"on all the methods": ["These values are for this defect alone, spread at random, with no clusters or precipitates. The higher concentrations may be far more than the crystal can dissolve.", "A charged defect comes with free carriers or with other defects that balance its charge, and their own scattering is left out, as is any heat that carriers conduct. For a shallow dopant, the free carriers can scatter more than the dopant does.", "The charge's pull on the ions is included only within the supercell. In 16 tests in r²SCAN, carrying it on to 11 Å by Coulomb's law typically raised the added resistivity by about 10% (from −4 to +21%), so it's probably a little low here, unless other charges screen that pull. The rates at the lowest frequencies typically rose by half, and at most nearly threefold, while some others fell. In 56 more tests it moved the lowest resonance by over 10% in about a tenth, and at most by a factor of two.", "Spin–orbit coupling is left out.", "In r²SCAN, the added resistivity at 1e20 per cm³ changes by 0.15% without the finest mesh of wavevectors, by relaxation times, and by 2.2% if the second neighbours' own force constants come from the strain alone.", "The pure crystal's own force constants and scattering rates were calculated once beforehand, in 86 core-hours, which the runs below leave out.", "VASP prints its BRMIX warning once in a charged cell's first, rough run, since that starts from neutral atoms' density. That one is harmless."]}, "run_times": ["r²SCAN relaxation in VASP, 2 runs (64 to 216 atoms): 660 to 1,636 s each on 32 vCPUs (AMD EPYC, Intel Xeon).", "r²SCAN relaxation in VASP (64 atoms): 226 s on 16 vCPUs (AMD EPYC).", "r²SCAN force constants in VASP (64 atoms): 543 s on 16 vCPUs (AMD EPYC).", "the change in the force constants, and the supercell's stability, 4 runs: 2 s each on 4 vCPUs (AMD EPYC).", "r²SCAN force constants in VASP, 2 runs (216 atoms): 1,168 to 1,441 s each on 32 vCPUs (AMD EPYC, Intel Xeon).", "the T-matrix, and the Boltzmann equation in phono3py, 3 runs: 304 to 411 s each on 16 vCPUs (AMD EPYC, Intel Xeon).", "the scattering's phase shifts, for any resonances, 3 runs: 84 to 97 s each on 16 vCPUs (Intel Xeon).", "HSE06 relaxation in VASP (64 atoms): 494 s on 16 vCPUs (AMD EPYC).", "HSE06 force constants in VASP (64 atoms): 1,554 s on 16 vCPUs (Intel Xeon).", "PBEsol relaxation in VASP (64 atoms): 81 s on 16 vCPUs (Intel Xeon).", "PBEsol force constants in VASP (64 atoms): 295 s on 16 vCPUs (AMD EPYC)."]}